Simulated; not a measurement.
{"formula": "Rb2TlInO4", "space_group": "P2/m", "property": "electric field gradients and quadrupole couplings", "method": {"name": "r²SCAN", "program": "dft", "known_error": "In our tests on 74 crystals, 83 quadrupole couplings of various elements lay typically 10% from the measured ones, and within 25% four times in five, though small ones can be far off."}, "notes": ["The gradients are for atoms at rest. Vzz is the tensor's principal value of largest size. A coupling is the size of eQVzz/h, for the isotope's tabulated quadrupole moment Q (Stone, IAEA, INDC(NDS)-0833, 2021). A site's number counts its element's sites in the structure's order.", "Spin–orbit coupling is left out, which can move the gradients at and beside Tl and In. In our tests it moved some heavy elements' by next to nothing, and Bi's in Bi₂Se₃ by over half.", "We haven't compared a gradient at Tl with measurement, so the known error doesn't cover it.", "The remaining notes are on the crystal's structure and ground state.", "The gap of an oxide of Zn, Cd, In or tetravalent Sn in r²SCAN is often half the real one."], "values": {"sites": {"Rb1": {"Vzz_1e21_V_per_m2": -12.2, "asymmetry": 0.06, "isotope": "87Rb", "quadrupole_coupling_size_MHz": 39.4, "highest_NQR_line_MHz": 19.7}, "Rb2": {"Vzz_1e21_V_per_m2": -14.0, "asymmetry": 0.06, "isotope": "87Rb", "quadrupole_coupling_size_MHz": 45.1, "highest_NQR_line_MHz": 22.5}, "Tl": {"Vzz_1e21_V_per_m2": 14.2, "asymmetry": 0.21}, "In": {"Vzz_1e21_V_per_m2": 6.14, "asymmetry": 0.1, "Vzz_axis": "at 67° to its shortest bond (to O)", "isotope": "115In", "quadrupole_coupling_size_MHz": 115, "highest_NQR_line_MHz": 19.1}, "O1": {"Vzz_1e21_V_per_m2": -3.62, "asymmetry": 0.05, "isotope": "17O", "quadrupole_coupling_size_MHz": 2.24, "highest_NQR_line_MHz": 0.672}, "O2": {"Vzz_1e21_V_per_m2": -3.91, "asymmetry": 0.22, "isotope": "17O", "quadrupole_coupling_size_MHz": 2.42, "highest_NQR_line_MHz": 0.719}}}, "structure": {"cell": {"a": 5.921, "b": 3.409, "c": 6.698, "beta": 107.09}, "sites": [["Rb", "1a", 0, 0, 0], ["Rb", "1e", 0.5, 0.5, 0], ["Tl", "1f", 0, 0.5, 0.5], ["In", "1g", 0.5, 0, 0.5], ["O", "2m", 0.2382, 0, 0.6806], ["O", "2n", 0.2844, 0.5, 0.3218]], "relaxed_in": "r²SCAN", "starting_structure": "a calculated one from the Alexandria database"}, "ground_state": {"method": "r²SCAN", "program": "dft", "energy_above_hull_meV_per_atom": 5, "magnetic_order": "none"}, "notes_on_the_results": {"notes": ["By Löwdin's projections, In's p orbital along the axis of Vzz holds 0.44 electrons, and the two across it 0.41 each on average. These counts move charge from anions to cations, so they compare only between sites with like neighbours, and to about 0.03 electron. In our tests an imbalance of under 0.2 electron followed the gradient poorly."]}, "run_times": {"this_property": ["r²SCAN single point with electric field gradients (8 atoms, 288 k-points): 22 s on 4 vCPUs (Intel Xeon).", "r²SCAN single point (8 atoms, 288 k-points): 26 s on 4 vCPUs (Intel Xeon).", "Together these used 3.2 vCPU-minutes."]}}